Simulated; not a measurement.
{"formula": "MnNiAu", "space_group": "Imm2", "property": "Bader charges", "method": {"name": "r²SCAN, with Bader's analysis of the density", "program": "our DFT code", "known_error": "In our tests on over 100 crystals, our DFT code's and VASP's mean charges of an element differed by 0.01 e in the median, and by about 0.3 e at most, in perchlorates, where our DFT code's match a calculation with all the electrons."}, "notes": ["A Bader charge is not an oxidation state: in a salt it's usually smaller, and in an alloy it also counts how the atoms share the space.", "Our own script averages the atoms' charges, and gives any maximum of the density on a bond between two like atoms of a non-metal or metalloid to those atoms.", "Electrons between the atoms, as in an electride, count as an atom's unless the density has a maximum there.", "The values leave out spin–orbit coupling.", "The remaining notes are on the crystal's structure and ground state.", "r²SCAN can give a metal moments that are too large, or that the real one lacks, and can choose the wrong order.", "r²SCAN's large moments on Mn made several metals' volumes over 5% too large in our tests."], "structure": {"cell": {"a": 2.944, "b": 3.4, "c": 8.469}, "sites": [["Mn", "2a", 0, 0, 0], ["Ni", "2a", 0, 0, 0.357], ["Au", "2a", 0, 0, 0.6807]], "relaxed_in": "r²SCAN", "starting_structure": "a calculated one from the Alexandria database"}, "values": {"mean_charges_e": {"Mn": 0.84, "Ni": -0.11, "Au": -0.73}, "mean_basin_volumes_Å3": {"Mn": 10.8, "Ni": 12.5, "Au": 19.2}}, "ground_state": {"method": "r²SCAN", "program": "our DFT code", "energy_above_hull_meV_per_atom": 97, "magnetic_order": "antiferromagnetic"}, "run_times": {"this_property": ["Our DFT code, r²SCAN single point with Bader charges (6 atoms, 1,080 k-points, spin-polarised): 3.7 min on 4 vCPUs (Intel Xeon)."]}}